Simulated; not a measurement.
{"material": "amorphous SiO₂/largely crystalline HfO₂ with an oxide layer of Ho, at 10.9×10¹⁴ cations/cm²", "family": "thinner and thicker dipole layers between amorphous silica and largely crystalline hafnia", "design": {"dopant": "Ho", "codopant": null, "share": 50, "cations": 12}, "added_cations_1e14_per_cm2": {"Ho": 10.88}, "method": "Learned potentials made this structure. NEP89 quenched the two films, and PET-MAD relaxed them, and then, with every mass set to 25 u, melted the middle of the stack at 5000 K, held it at 3200 K for 4.5 ps, cooled it to 1400 K in 9 ps and then to 100 K, and relaxed it. r²SCAN in our DFT code at 500 eV (PAW, Γ point, dipole correction) then relaxed it for up to 12 steps, towards 0.12 eV/Å. Atoms tagged 0 stayed where the potentials put them, and those tagged 2 moved as one body. The undoped stacks' and crystalline oxides' values were calculated beforehand in our DFT code, with the same PAW files. A threshold shift is the vacuum step of a blank, which is the same stack with a layer of HfO₂, less this stack's. The learned potential is poor for open 4f shells, so it melted Y in place of Ho, and only the DFT relaxation tells the two apart. There Ho is trivalent, with its 4f electrons held in the core, so their levels are left out of the gap. The blank's layer has as many cations as this one. What HSE06 adds to the blank is taken from a blank with eight. No cell was tested for whether bonds still join the silica to the hafnia.", "check_against_measurements": "At this dose the method failed its check. With La, Al and Y, mean shifts from the blank were 0.37 V off, where predicting no shift gives 0.29, though the three came out in the measured order. From the stack with no layer, which wasn't the check's zero, they were 0.20 V off. The measured values were interpolated or scaled from other doses, and the other elements and quantities are unchecked at this one. No measured shift was compared for Ho.", "limits": "There is no silicon channel, gate metal or fixed charge, and the layer was put at the interface by hand. The potentials have no explicit long-range electrostatics. PET-MAD's energies favour large dipoles more than r²SCAN's do, so it probably exaggerates differences between layers. The slab's free faces can set its gap. The melt's height is fixed by an assumed volume for each oxide, which the added thickness mostly repeats.", "note": "This is one small glass. Its step scatters from glass to glass by 0.6 to 1.2 V, depending on the layer, so only the mean of many is a prediction. A state's shares are as our DFT code divides it among the atoms, and another division would give other shares.", "caution": "Some of these results are doubtful; see the notes after them.", "zero_of_the_shifts": "The blank only adds HfO₂ to HfO₂, which should shift nothing, yet its vacuum step lies 0.41 ± 0.05 V from that of the stack with no layer, for an unknown cause. So the zero of these shifts is unsure by about that much, and those from the blank were mostly more negative than the measured ones.", "threshold_shift_of_all_cells_V": {"mean": -0.715, "standard_error": 0.075, "cells": 128, "mean_from_the_stack_with_no_layer": -0.305}, "r2SCAN": {"vacuum_step_hafnia_less_silica_eV": 1.387, "slab_gap_eV": 2.709, "highest_filled_state_shares": {"O": 0.95, "Si": 0.0, "Hf": 0.05, "Ho": 0.0}, "lowest_empty_state_shares": {"O": 0.69, "Si": 0.23, "Hf": 0.0, "Ho": 0.08}, "threshold_shift_V": -3.215, "largest_force_left_eV_per_angstrom": 0.444, "dopants": {"Ho": {"effective_coordination_number": 5.05, "oxygen_bond_angstrom": 2.241, "share_of_its_oxygens_on_Si": 0.12, "share_of_its_oxygens_on_Hf": 0.83}}, "Si_O_Si_bridges": 45, "oxygens_on_one_Si": 6, "O_O_bonds": 0}, "structure_from_the_learned_potentials": {"cell_angstrom": [10.5, 10.5, 31.0], "elements": "O Si O O O O Si O O O Si O O O Si O O Si O Si O Si O O O Si O Si Si O Si Si O O O O Si O O O O O Si O O O O O Si Si Si Si O O O O O O O O Si O O Si Si Si O O Si O Si O O Hf O Hf Hf Hf Hf O Hf O Hf Hf O O Hf O Hf O Hf O Hf O O Hf O O O Hf O Hf O O O O O O O O O O Hf O O O O O O O O O O O Hf Hf Hf O Hf O O Hf O O O O Hf O Hf O Hf O O O O O O Ho O O O O Ho O Ho O O Ho O Ho O O O Ho O O Ho O Ho O Ho Ho Ho Ho", "tags": "010100001001101001000101011101000010001111011110110101011011111010010011112211221221121212112222111112212221122121222111122212211112121112222121111111111111111111111111111111", "positions_angstrom": [[2.121, 7.28, 5.455], [7.251, 8.694, 9.918], [10.264, 1.556, 8.19], [3.656, 4.645, 13.326], [2.691, 8.242, 7.945], [8.355, 8.876, 7.01], [4.831, 10.38, 6.339], [0.05, 10.174, 6.229], [0.376, 2.42, 18.321], [6.27, 8.581, 8.578], [0.687, 0.964, 6.966], [10.252, 8.976, 11.468], [1.379, 2.534, 10.168], [10.127, 7.461, 5.826], [0.047, 10.154, 12.519], [0.096, 8.623, 8.242], [5.405, 4.219, 6.605], [5.642, 4.948, 10.291], [1.073, 3.748, 7.795], [0.381, 2.865, 8.949], [3.674, 9.359, 5.76], [5.937, 7.288, 12.271], [3.021, 3.514, 5.932], [2.959, 2.421, 12.214], [0.8, 4.905, 5.471], [4.745, 8.913, 14.673], [5.98, 8.502, 15.634], [5.955, 1.044, 13.666], [0.868, 6.426, 6.039], [4.829, 3.733, 11.016], [1.425, 3.586, 6.22], [3.498, 0.993, 8.562], [4.831, 1.484, 5.865], [4.603, 10.494, 7.931], [6.54, 0.589, 12.206], [6.742, 6.724, 6.848], [9.913, 8.779, 6.78], [4.023, 2.496, 8.164], [3.262, 0.766, 10.137], [8.902, 5.433, 14.423], [7.307, 6.65, 12.932], [7.186, 4.548, 10.03], [6.857, 8.356, 7.092], [5.294, 6.14, 11.345], [0.515, 4.137, 13.353], [9.72, 3.794, 9.669], [7.921, 10.148, 10.165], [1.055, 6.288, 7.658], [8.637, 5.675, 12.866], [7.909, 0.702, 11.401], [1.317, 7.613, 8.548], [8.403, 3.674, 10.611], [0.813, 2.128, 5.817], [9.151, 0.535, 12.503], [2.126, 0.716, 7.709], [4.842, 10.428, 14.059], [1.273, 0.488, 11.899], [6.137, 9.443, 6.096], [5.298, 2.525, 13.409], [0.93, 7.156, 10.105], [9.951, 7.578, 10.793], [6.364, 8.444, 11.238], [1.804, 6.653, 14.192], [5.452, 5.758, 7.218], [4.245, 3.359, 12.53], [3.242, 7.932, 6.427], [4.287, 6.706, 6.612], [9.842, 6.458, 12.002], [4.372, 2.923, 6.62], [5.309, 5.519, 8.825], [2.214, 1.527, 11.127], [8.049, 2.125, 10.694], [0.811, 9.604, 16.894], [4.388, 6.435, 18.938], [2.639, 3.422, 23.524], [4.389, 4.836, 24.01], [9.658, 3.732, 21.463], [6.125, 3.908, 20.979], [4.389, 10.083, 24.023], [6.143, 5.948, 23.729], [7.88, 0.662, 20.378], [9.638, 3.418, 23.528], [0.889, 4.834, 24.01], [1.153, 8.149, 15.327], [0.856, 9.958, 21.849], [2.639, 0.696, 23.727], [9.784, 8.47, 21.374], [4.388, 8.71, 25.495], [10.268, 3.938, 15.175], [7.885, 3.461, 25.482], [2.73, 9.178, 17.759], [4.007, 7.359, 20.785], [9.64, 2.168, 25.112], [2.638, 8.67, 23.54], [4.386, 3.464, 25.48], [0.89, 10.082, 24.023], [4.498, 8.346, 18.191], [0.87, 4.526, 21.896], [4.967, 5.544, 17.151], [8.141, 6.085, 19.336], [1.968, 9.053, 19.561], [7.891, 4.834, 24.013], [0.889, 6.268, 25.54], [8.041, 9.844, 21.924], [4.39, 1.025, 25.54], [6.136, 3.424, 23.526], [6.137, 8.671, 23.54], [7.896, 4.617, 21.803], [2.579, 1.82, 20.743], [0.89, 1.024, 25.541], [0.892, 3.462, 25.48], [2.039, 7.201, 17.02], [2.639, 7.415, 25.119], [4.654, 3.308, 19.597], [7.895, 6.268, 25.543], [9.639, 0.691, 23.732], [6.141, 0.696, 23.729], [10.011, 7.244, 19.107], [7.26, 4.053, 19.079], [7.939, 1.468, 18.492], [8.17, 7.298, 20.992], [9.64, 5.946, 23.725], [9.637, 8.668, 23.538], [4.389, 6.269, 25.539], [2.512, 8.483, 21.463], [7.888, 10.082, 24.025], [6.14, 2.172, 25.11], [6.384, 9.862, 19.786], [8.965, 3.128, 18.181], [5.228, 1.035, 17.866], [8.786, 2.867, 16.166], [2.64, 2.172, 25.109], [4.259, 9.85, 21.777], [2.638, 5.948, 23.724], [6.11, 6.117, 19.924], [6.421, 1.908, 21.012], [9.642, 8.796, 17.852], [7.89, 1.023, 25.545], [9.641, 7.414, 25.119], [0.889, 8.709, 25.495], [6.141, 7.417, 25.121], [9.739, 4.624, 19.634], [7.884, 8.708, 25.496], [4.555, 4.692, 21.909], [0.884, 7.343, 21.576], [2.689, 5.358, 19.223], [3.742, 3.246, 16.289], [5.514, 3.143, 17.624], [7.098, 1.119, 14.749], [1.248, 4.479, 16.383], [9.54, 9.82, 19.653], [4.892, 7.822, 13.385], [0.95, 0.752, 19.929], [7.706, 7.655, 17.98], [6.063, 8.268, 21.32], [3.266, 8.905, 15.408], [8.549, 7.628, 9.958], [7.844, 6.714, 16.031], [2.664, 0.62, 18.206], [3.306, 5.247, 15.703], [0.253, 9.616, 14.017], [0.5, 2.038, 15.17], [9.555, 1.907, 20.765], [0.781, 5.712, 18.269], [8.499, 4.254, 12.125], [8.89, 5.235, 17.312], [1.954, 2.142, 16.806], [8.436, 9.914, 16.735], [4.501, 0.955, 20.049], [9.867, 7.565, 16.06], [1.715, 5.463, 12.489], [2.777, 3.917, 21.048], [6.37, 9.759, 17.558], [9.138, 0.795, 15.272]]}, "structure_after_r2SCAN": {"cell_angstrom": [10.5, 10.5, 31.0], "elements": "O Si O O O O Si O O O Si O O O Si O O Si O Si O Si O O O Si O Si Si O Si Si O O O O Si O O O O O Si O O O O O Si Si Si Si O O O O O O O O Si O O Si Si Si O O Si O Si O O Hf O Hf Hf Hf Hf O Hf O Hf Hf O O Hf O Hf O Hf O Hf O O Hf O O O Hf O Hf O O O O O O O O O O Hf O O O O O O O O O O O Hf Hf Hf O Hf O O Hf O O O O Hf O Hf O Hf O O O O O O Ho O O O O Ho O Ho O O Ho O Ho O O O Ho O O Ho O Ho O Ho Ho Ho Ho", "tags": "010100001001101001000101011101000010001111011110110101011011111010010011112211221221121212112222111112212221122121222111122212211112121112222121111111111111111111111111111111", "positions_angstrom": [[2.121, 7.28, 5.455], [7.29, 8.648, 9.9], [10.264, 1.556, 8.19], [3.72, 4.626, 13.22], [2.691, 8.242, 7.945], [8.355, 8.876, 7.01], [4.831, 10.38, 6.339], [0.05, 10.174, 6.229], [0.823, 2.531, 17.871], [6.27, 8.581, 8.578], [0.687, 0.964, 6.966], [10.29, 8.934, 11.371], [1.398, 2.559, 10.145], [10.127, 7.461, 5.826], [0.122, 10.067, 12.458], [0.096, 8.623, 8.242], [5.405, 4.219, 6.605], [5.702, 4.756, 10.197], [1.073, 3.748, 7.795], [0.381, 2.865, 8.949], [3.674, 9.359, 5.76], [6.131, 7.172, 12.199], [3.021, 3.514, 5.932], [2.918, 2.4, 12.228], [0.8, 4.905, 5.471], [4.983, 8.82, 14.439], [6.28, 8.487, 15.339], [6.055, 1.021, 13.492], [0.868, 6.426, 6.039], [4.721, 3.668, 10.899], [1.425, 3.586, 6.22], [3.498, 0.993, 8.562], [4.831, 1.484, 5.865], [4.603, 10.494, 7.931], [6.656, 0.776, 11.989], [6.742, 6.724, 6.848], [9.913, 8.779, 6.78], [4.023, 2.496, 8.164], [3.287, 0.783, 10.13], [8.789, 5.257, 14.333], [7.557, 6.769, 12.853], [7.077, 4.044, 9.74], [6.857, 8.356, 7.092], [5.713, 5.906, 11.313], [0.364, 4.263, 13.153], [9.754, 3.9, 9.548], [8.005, 10.084, 10.1], [1.055, 6.288, 7.658], [8.743, 5.619, 12.793], [8.081, 0.655, 11.321], [1.317, 7.613, 8.548], [8.444, 3.603, 10.459], [0.813, 2.128, 5.817], [9.187, 0.378, 12.526], [2.126, 0.716, 7.709], [5.034, 10.283, 13.694], [1.246, 0.461, 11.753], [6.137, 9.443, 6.096], [5.3, 2.463, 13.299], [0.976, 7.12, 10.071], [9.982, 7.515, 10.761], [6.355, 8.398, 11.173], [2.03, 6.662, 13.882], [5.452, 5.758, 7.218], [4.247, 3.315, 12.455], [3.242, 7.932, 6.427], [4.287, 6.706, 6.612], [9.952, 6.402, 11.945], [4.372, 2.923, 6.62], [5.309, 5.519, 8.825], [2.212, 1.53, 11.102], [8.554, 2.02, 10.643], [1.112, 9.349, 16.71], [4.937, 6.475, 18.65], [3.199, 3.48, 23.148], [4.95, 4.894, 23.634], [10.221, 3.688, 21.117], [6.65, 3.889, 20.71], [4.949, 10.142, 23.648], [6.704, 6.006, 23.354], [8.368, 0.628, 19.997], [10.198, 3.477, 23.152], [1.449, 4.892, 23.634], [1.315, 8.032, 15.119], [1.372, 10.026, 21.452], [3.199, 0.754, 23.352], [10.339, 8.534, 21.042], [4.948, 8.768, 25.12], [10.378, 4.019, 15.087], [8.445, 3.519, 25.107], [3.121, 9.177, 17.346], [4.538, 7.431, 20.402], [10.2, 2.226, 24.736], [3.198, 8.728, 23.164], [4.946, 3.522, 25.105], [1.45, 10.14, 23.648], [4.912, 8.322, 17.798], [1.422, 4.528, 21.488], [5.695, 5.64, 16.746], [8.65, 6.064, 19.194], [2.636, 9.282, 19.252], [8.451, 4.892, 23.638], [1.449, 6.326, 25.165], [8.566, 9.88, 21.557], [4.95, 1.083, 25.165], [6.696, 3.482, 23.15], [6.697, 8.73, 23.165], [8.471, 4.644, 21.406], [3.056, 1.825, 20.252], [1.45, 1.082, 25.166], [1.452, 3.521, 25.105], [2.437, 7.074, 16.682], [3.2, 7.473, 24.744], [5.192, 3.274, 19.325], [8.455, 6.326, 25.168], [10.199, 0.749, 23.357], [6.701, 0.755, 23.354], [10.468, 7.164, 18.759], [7.717, 4.05, 18.807], [8.264, 1.422, 18.108], [8.695, 7.343, 20.738], [10.201, 6.004, 23.35], [10.198, 8.726, 23.163], [4.949, 6.328, 25.164], [3.053, 8.578, 21.1], [8.448, 10.14, 23.65], [6.7, 2.23, 24.735], [6.863, 9.825, 19.438], [9.353, 3.089, 17.959], [5.527, 0.998, 17.628], [8.891, 2.849, 15.962], [3.2, 2.231, 24.734], [4.835, 9.894, 21.447], [3.198, 6.007, 23.349], [6.611, 6.116, 19.69], [6.948, 1.876, 20.699], [9.896, 8.664, 17.536], [8.45, 1.081, 25.17], [10.201, 7.473, 24.744], [1.45, 8.768, 25.12], [6.701, 7.475, 24.745], [10.219, 4.611, 19.325], [8.445, 8.766, 25.121], [5.057, 4.715, 21.545], [1.449, 7.414, 21.156], [3.26, 5.346, 18.807], [4.154, 3.4, 16.103], [5.942, 3.079, 17.331], [7.144, 1.101, 14.627], [1.629, 4.519, 15.97], [10.022, 9.8, 19.283], [5.011, 7.601, 13.27], [1.457, 0.763, 19.392], [8.055, 7.546, 17.776], [6.597, 8.285, 21.002], [3.535, 8.864, 15.17], [8.569, 7.551, 9.924], [7.797, 6.517, 15.937], [2.859, 0.621, 17.498], [3.658, 5.378, 15.49], [0.461, 9.578, 13.917], [0.611, 2.098, 14.904], [10.019, 1.949, 20.201], [1.244, 5.61, 17.942], [8.358, 4.369, 11.86], [9.432, 5.094, 16.962], [2.297, 2.262, 16.293], [8.724, 9.852, 16.439], [5.04, 0.962, 19.81], [10.052, 7.427, 15.742], [1.773, 5.403, 12.337], [3.315, 3.908, 20.657], [6.689, 9.761, 17.251], [9.241, 0.876, 15.091]]}, "notes_on_the_results": {"known_limit": "Where our DFT code holds a lanthanide's 4f shell in the core, it uses pslibrary's PAW files with an added f projector. That projector was set by agreement with VASP, so a repeat in VASP isn't wholly independent. "}, "run_times": ["melt and quench of 2 cells with the learned potential PET-MAD, 64 runs (174 atoms): 2,765 to 5,926 s each on 4 vCPUs (AMD EPYC, Intel Xeon).", "r²SCAN relaxation in our DFT code, 128 runs (174 atoms): 174 to 1,104 s each on 16 vCPUs (AMD EPYC, Intel Xeon).", "HSE06 single point in our DFT code, 4 runs (174 atoms): 585 to 1,023 s each on 16 vCPUs (AMD EPYC, Intel Xeon)."]}